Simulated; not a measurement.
{"formula": "HgCr2Se4", "space_group": "Fd-3m", "property": "relaxed structure and ground state", "method": {"name": "PBE+U (U = 2.8 eV on Cr)", "program": "dft", "in_general": "The crystal is relaxed with density functional theory in a plane-wave PAW code, using PBE+U, with spin. That is PBE, a GGA functional, with Dudarev's U of 2.4 eV on V, 2.8 eV on Cr, 3.9 eV on Mn, 3.5 eV on Fe, 3.32 eV on Co, 6.2 eV on Ni, 4.38 eV on Mo and 6.2 eV on W. DFT starts from a learned potential's guess (PET-MAD or PET-OMat) where that lies near the starting structure, and from the starting structure too where the guess goes far. A few collinear magnetic orders are tried wherever a moment survives, and the relaxation keeps the starting symmetry unless such an order, or an order of the orbitals, lowers it. All this is at 0 K, for perfectly ordered crystals, without zero-point energy, spin–orbit coupling or long-range dispersion forces. Each U acts on the metal's d orbitals, made orthogonal to its neighbours' orbitals. The values are those that Wang et al. use (2021, Sci. Rep. 11, 15496), but we refitted V's, Cr's and Fe's to measured enthalpies, since theirs act on other orbitals and are too strong on these. With a U the d electrons can settle in several states, so the DFT code searches for the lowest within the cell. Where its orbitals have less symmetry than the crystal, the atoms are free to follow.", "caveats": ["The U was chosen for oxides and halides, and favours moments. In our tests of r²SCAN+U the alloy FeAl, which has no magnetic order, got 2.7 μB on Fe.", "The reference energies of O₂, F₂, Cl₂ and each metal with a U, and most values of U, were fitted to measured formation enthalpies, which may have included this crystal's."]}, "notes": ["The U was chosen for oxides and halides, and favours moments. In our tests of r²SCAN+U the alloy FeAl, which has no magnetic order, got 2.7 μB on Fe."], "caution": "Some of these results are doubtful; see the notes after them.", "structure": {"origin_choice": 2, "cell": {"a": 10.983}, "sites": [["Hg", "8a", 0.125, 0.125, 0.125], ["Cr", "16d", 0.5, 0.5, 0.5], ["Se", "32e", 0.2658, 0.2658, 0.2658]], "relaxed_in": "PBE+U (U = 2.8 eV on Cr)", "starting_structure": "a calculated one from the Materials Project", "before_relaxation": {"space_group": "Fd-3m", "origin_choice": 2, "cell": {"a": 10.838}, "sites": [["Hg", "8a", 0.125, 0.125, 0.125], ["Cr", "16d", 0.5, 0.5, 0.5], ["Se", "32e", 0.2655, 0.2655, 0.2655]]}}, "values": {"volume_Å3_per_atom": 23.66, "density_g_per_cm3": 6.22, "formation_energy_eV_per_atom": -0.521, "band_gap_eV": 0.0, "magnetic_order": "ferromagnetic", "net_spin_moment_μB_per_formula_unit": 6.0, "largest_atomic_spin_moment_μB": 3.17}, "notes_on_the_results": {"notes": ["Relaxed HgCr₂Se₄: space group Fd-3m, 14 atoms in the primitive cell, 23.66 Å³ per atom, 6.22 g/cm³", "Neighbours: Hg has 4 Se at 2.68 Å [HgSe₄ tetrahedron]. Cr has 6 Se at 2.58 Å [CrSe₆ octahedron, angles 82 to 98°]. Se has 3 Cr at 2.58 Å and 1 Hg at 2.68 Å. The shortest Cr–Cr distance is 3.88 Å.", "Formation energy: −0.521 eV per atom, from solid Hg (space group R-3m), Cr's fitted energy and trigonal Se (space group P3_121).", "Magnetism: ferromagnetic, with a net moment of 6.00 μB per formula unit (μ₀M = 0.422 T). The moments within atomic spheres, whose radii are about 0.4 of each atom's shortest bond and so grow with it, are Cr 3.17, Se −0.19 μB.", "This is the lowest state found from five collinear starts. On the structure relaxed from parallel spins, rougher runs with fewer k-points give the states these energies in meV per Cr, by the share of Cr–Cr pairs that are opposed: parallel, 0; 1/4 at 3.88 Å and half at 6.73 Å, +18.3; 1/3 at 3.88 Å and 2/3 at 6.73 Å, +26; 2/3 at 3.88 Å and 1/3 at 6.73 Å, +56. With each relaxed and with the full k-points, the best other state lies 17.8 meV per Cr higher. The gap depends on that small lead: on the k-points of the final runs in PBE+U, the opposed order at +17.8 meV per Cr has a gap of about 0.3 eV, where this one has none. The list leaves out further states, from +67 up.", "Occupations of the d shells' natural orbitals, out of 1 for each spin, with U = 2.8 eV on Cr: Cr, majority 0.99 × 2, 0.98, 0.57 × 2 and minority 0.23 × 2, 0.05 × 3.", "These electrons may settle in several states, and this is the lowest that a search found in this cell.", "Band gap (PBE+U): none, or under 0.05 eV, as the valence and conduction bands touch or nearly do. The density of states at the Fermi level, averaged over about 0.1 eV, is 0.07 per eV per atom. Its spin polarisation is 99%, in favour of the majority spin. It is on the verge of being a half-metal, and isn't counted as one: the minority spin has a gap of 0.22 eV, with the Fermi level within 0.05 eV of its upper edge.", "The formation energy rests on energies that were fitted to oxides and halides. In our tests in r²SCAN+U such fitted energies missed the enthalpies of 11 chalcogenides and nitrides of Ti, Cr, Mn, Ce and uranium by 0.05 eV per atom on average, though none was a chalcogenide of Cr or Ce. Several other such compounds missed by 0.25 to 0.8, and crystals like those get no formation energy here."], "on_the_method": {"caveats": ["The formation energy rests on energies that were fitted to oxides and halides. In our tests in r²SCAN+U such fitted energies missed the enthalpies of 11 chalcogenides and nitrides of Ti, Cr, Mn, Ce and uranium by 0.05 eV per atom on average, though none was a chalcogenide of Cr or Ce."]}}, "run_times": {"this_calculation": ["PBE+U single point, 17 runs (14 atoms, spin-polarised): from 3 s (16 k-points, light settings) to 3.3 min (8×8×8 k-mesh) on 4 vCPUs, summing to 13 min.", "PBE+U single point, 4 runs (28 atoms, spin-polarised): from 14 s (64 k-points, light settings) to 46 s (256 k-points) on 16 vCPUs, summing to 2.2 min.", "PBE+U search for the lowest filling of the orbitals, 2 runs (14 atoms, 2×2×2 k-mesh, spin-polarised, light settings): 20 to 42 s each on 4 vCPUs (Intel Xeon).", "PBE+U relaxation, 2 runs (spin-polarised): 16 s (14 atoms, 5×5×5 k-mesh, 5 steps) and 25 s (28 atoms, 32 k-points, 4 steps) on 16 vCPUs.", "PBE+U single point with band energies, 4 runs (14 atoms, 8×8×8 k-mesh, spin-polarised): from 11 s (bands at 8 k-points) to 22 s (bands at 97 k-points) on 16 vCPUs (AMD EPYC), summing to 57 s.", "Together these used 2.0 vCPU-hours."]}}